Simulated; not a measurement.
{"material": "Ir(001) on Sc₂O₃(110) (bixbyite structure)", "family": "metal films on oxides and halides", "design": {"metal": "Ir(001)", "substrate": "Sc2O3(110)"}, "interface": "Ir(001) on Sc₂O₃(110) (bixbyite structure)", "metal_structure": "fcc", "model": "A clean film on a clean face, at 0 K. It is strained to a common cell with at least six of its atoms to a layer, and never to a smaller one or a multiple of that, even where the two lattices match, so it usually meets the face at many different sites. The work of adhesion is the work to part them, or twice the metal's surface energy if that is less. The contact angle follows from it by the Young–Dupré equation.", "method": "r²SCAN+rVV10 with PAW at 450 eV, in the DFT code. The learned potential PET-MAD searched for the face's reconstruction and the film's placing, and DFT relaxed the lowest that it found, with the ceramic's lower half held and the film's outer layers rigid. There is no dipole correction. Each material's crystal and surface energy, and an insulator's band edges, were calculated once beforehand, and aren't among this design's timed runs.", "check_against_measurements": {"summary": "The work of adhesion was compared with published wetting, mostly read at second hand (Harding 1970, Ogino 1973, Li 1992, Gladkikh 2015, and others). Nearly all is of liquid drops, whose works were divided by 0.78, the median ratio of the liquids' measured tensions to the calculated surface energies. On 46 pairs, changes were 0.73 J/m² off, against 0.84 for predicting none, but changes of substrate alone were no better than predicting none, and Fe, Co and Ni on silica came out about 1 J/m² too low. So the least change is supported only for a change of metal. A single contact angle, fitted to all pairs, does better, at 0.60. Pairs that reacted in the laboratory were left out, though some are allowed here, such as Ti on MgO. The angle was not scored, and the height and the barrier are unchecked. Three pairs that were found later, on Y₂O₃ and BaTiO₃, were missed by 0.4 to 0.6 J/m², and leave those figures nearly as they are. Only 16 of the listed crystals were compared, so the rest are unchecked, as are films of Sb, Bi and compounds.", "properties": {"work of adhesion": {"bar": "missed, with an error in a change of 0.73 J/m² where at most 0.45 was allowed, and 73% of signs right where 80% were needed", "least_change_taken_as_resolved": "0.8 J/m²"}}, "failed": {"a work of adhesion's change between two substrates": "an error in a change of 0.68 J/m², against a bar of 0.45 and 0.60 for predicting no change"}}, "work_of_adhesion_J_per_m2": 1.73, "work_to_part_J_per_m2": 1.73, "work_to_part_before_sides_relax_J_per_m2": 2.55, "work_to_part_by_PET_MAD_J_per_m2": 1.07, "given_back_as_sides_relax_J_per_m2": {"film": 0.14, "ceramic": 0.69}, "contact_angle_degrees": 121, "metal_surface_energy_J_per_m2": 3.55, "ceramic_surface_energy_mean_of_both_faces_J_per_m2": 1.65, "first_layer_above_highest_ceramic_atom_angstrom": 1.61, "first_layer_to_nearest_ceramic_atom": {"Ir–Sc": {"least_angstrom": 2.62, "mean_angstrom": 3.06, "film_atoms": 9, "film_atoms_near_the_least": 3, "near_means_within_angstrom": 0.35}, "Ir–O": {"least_angstrom": 2.06, "mean_angstrom": 2.77, "film_atoms": 9, "film_atoms_near_the_least": 4, "near_means_within_angstrom": 0.35}}, "in_the_top_angstrom_of_a_cell_of_the_bare_face": "6 O and 4 Sc", "area_angstrom2": 68.1, "film_principal_strains": [0.0448, -0.0149], "angle_as_laid_between_film_shortest_in_plane_bond_and_face_shortest_repeat_degrees": 0.0, "k_mesh": [3, 3, 1], "electron_barrier_with_HSE06_edges_eV": 2.74, "ceramic_HSE06_gap_on_its_mesh_eV": 5.7, "barrier_range_over_the_middle_atoms_eV": 0.29, "barrier_definition": "The bulk's HSE06 conduction edge, lined up on the electrostatic potential at the slab's middle atoms, less the slab's r²SCAN+rVV10 Fermi level. The range is the span of those atoms' line-ups. That span is between single sites of a thin, relaxed slab, and isn't the mean's error. In 173 test designs the innermost atoms alone moved the mean by at most about 0.25 eV.", "bulk_HSE06_and_r2SCAN_edges_seconds_on_16_CPUs": 738, "structure_relaxed_by_PET_MAD": {"cell_angstrom": [[-2.833, 8.012, 0.0], [-8.498, 0.0, 0.0], [0.0, 0.0, 31.401]], "elements": ["Sc", "O", "O", "O", "Sc", "Sc", "O", "O", "O", "Sc", "O", "Sc", "O", "O", "Sc", "Sc", "O", "O", "Sc", "O", "Sc", "O", "O", "O", "Sc", "Sc", "O", "O", "O", "Sc", "O", "Sc", "O", "O", "Sc", "Sc", "O", "O", "Sc", "O", "Sc", "O", "O", "O", "Sc", "Sc", "O", "O", "O", "Sc", "O", "Sc", "O", "O", "Sc", "Sc", "O", "O", "Sc", "O", "Sc", "O", "O", "O", "Sc", "Sc", "O", "O", "O", "Sc", "O", "Sc", "O", "O", "Sc", "Sc", "O", "O", "Sc", "O", "Ir", "Ir", "Ir", "Ir", "Ir", "Ir", "Ir", "Ir", "Ir", "Ir", "Ir", "Ir", "Ir", "Ir", "Ir", "Ir", "Ir", "Ir", "Ir", "Ir", "Ir", "Ir", "Ir", "Ir", "Ir", "Ir", "Ir", "Ir", "Ir", "Ir", "Ir", "Ir", "Ir", "Ir", "Ir", "Ir"], "positions_angstrom": [[-7.443, 5.086, 5.617], [-3.142, 1.201, 5.5], [-3.72, 6.732, 5.508], [-8.065, 7.026, 5.58], [-4.467, 2.662, 5.794], [-10.151, 6.725, 5.796], [-7.642, 0.672, 5.874], [-9.337, 4.728, 5.83], [-6.386, 3.327, 5.669], [-1.221, 0.722, 5.96], [-3.653, 3.979, 7.0], [-6.903, 7.855, 7.01], [-6.36, 5.746, 7.156], [-9.188, 2.316, 7.304], [-4.261, 5.977, 7.326], [-7.137, 2.012, 7.245], [-5.024, 1.665, 7.42], [-2.196, 6.198, 7.683], [-1.625, 4.112, 7.621], [-4.843, 7.965, 7.674], [-4.477, 3.147, 8.888], [-7.681, 0.73, 8.933], [-7.677, 7.304, 8.915], [-6.605, 3.238, 8.996], [-6.884, 5.288, 9.134], [-1.202, 1.279, 9.107], [-8.908, 4.862, 9.195], [-4.722, 5.174, 9.267], [-2.437, 3.002, 9.269], [-9.705, 6.878, 9.362], [-2.162, 0.096, 10.507], [-6.889, 1.864, 10.559], [-4.737, 2.042, 10.587], [-2.42, 5.863, 10.77], [-7.082, 8.01, 10.808], [-1.422, 4.009, 10.836], [-8.91, 2.149, 10.91], [-6.601, 5.97, 11.083], [-4.452, 6.153, 11.085], [-9.168, 7.912, 11.157], [-1.621, 1.149, 12.322], [-8.91, 4.99, 12.429], [-6.608, 2.817, 12.415], [-2.422, 3.142, 12.493], [-10.118, 6.723, 12.561], [-4.453, 2.728, 12.55], [-4.738, 4.782, 12.686], [-3.652, 0.72, 12.727], [-3.656, 7.293, 12.749], [-6.879, 4.868, 12.842], [-9.284, 8.01, 13.99], [-9.713, 3.872, 14.074], [-0.692, 1.797, 14.081], [-6.322, 6.326, 14.292], [-7.101, 2.004, 14.285], [-4.246, 6.026, 14.33], [-2.184, 5.673, 14.349], [-4.984, 2.265, 14.533], [-4.442, 0.13, 14.536], [-7.66, 4.024, 14.66], [-10.133, 7.123, 15.776], [-4.81, 4.79, 16.086], [-2.037, 3.283, 15.957], [-3.772, 7.269, 15.946], [-1.239, 1.276, 16.078], [-6.853, 5.302, 16.139], [-3.272, 0.867, 16.141], [-7.606, 1.172, 16.168], [-8.071, 7.011, 16.263], [-4.081, 2.862, 16.224], [-7.766, 4.039, 17.408], [-3.937, 5.963, 17.636], [-10.426, 5.89, 17.296], [-5.264, 1.942, 17.507], [-1.26, 4.061, 17.735], [-7.195, 8.108, 17.735], [-5.909, 6.512, 18.006], [-0.946, 1.95, 18.074], [-7.22, 2.164, 17.881], [-3.439, 4.144, 18.644], [-10.702, 4.784, 20.22], [-11.616, 7.4, 20.251], [-14.235, 6.548, 20.075], [-16.749, 5.654, 20.289], [-12.538, 9.964, 20.108], [-15.16, 9.175, 20.303], [-17.653, 8.306, 20.273], [-13.291, 3.79, 20.184], [-18.568, 10.994, 20.399], [-9.035, 3.862, 22.087], [-9.952, 6.49, 22.09], [-12.507, 5.697, 22.072], [-14.956, 4.827, 22.065], [-10.907, 9.224, 22.119], [-13.392, 8.303, 22.025], [-15.902, 7.403, 22.106], [-14.319, 10.96, 22.073], [-16.844, 10.097, 22.115], [-10.733, 4.759, 23.984], [-11.677, 7.43, 23.984], [-14.195, 6.54, 23.984], [-16.713, 5.649, 23.984], [-12.621, 10.1, 23.984], [-15.139, 9.21, 23.984], [-17.657, 8.32, 23.984], [-13.251, 3.869, 23.984], [-18.602, 10.991, 23.984], [-9.002, 3.869, 25.901], [-9.946, 6.54, 25.901], [-12.464, 5.649, 25.901], [-14.982, 4.759, 25.901], [-10.89, 9.21, 25.901], [-13.408, 8.32, 25.901], [-15.926, 7.43, 25.901], [-14.352, 10.991, 25.901], [-16.87, 10.101, 25.901]]}, "structure_relaxed_by_DFT": {"cell_angstrom": [[-2.833, 8.012, 0.0], [-8.498, 0.0, 0.0], [0.0, 0.0, 31.401]], "elements": ["Sc", "O", "O", "O", "Sc", "Sc", "O", "O", "O", "Sc", "O", "Sc", "O", "O", "Sc", "Sc", "O", "O", "Sc", "O", "Sc", "O", "O", "O", "Sc", "Sc", "O", "O", "O", "Sc", "O", "Sc", "O", "O", "Sc", "Sc", "O", "O", "Sc", "O", "Sc", "O", "O", "O", "Sc", "Sc", "O", "O", "O", "Sc", "O", "Sc", "O", "O", "Sc", "Sc", "O", "O", "Sc", "O", "Sc", "O", "O", "O", "Sc", "Sc", "O", "O", "O", "Sc", "O", "Sc", "O", "O", "Sc", "Sc", "O", "O", "Sc", "O", "Ir", "Ir", "Ir", "Ir", "Ir", "Ir", "Ir", "Ir", "Ir", "Ir", "Ir", "Ir", "Ir", "Ir", "Ir", "Ir", "Ir", "Ir", "Ir", "Ir", "Ir", "Ir", "Ir", "Ir", "Ir", "Ir", "Ir", "Ir", "Ir", "Ir", "Ir", "Ir", "Ir", "Ir", "Ir", "Ir"], "positions_angstrom": [[-7.443, 5.086, 5.617], [-3.142, 1.201, 5.5], [-3.72, 6.732, 5.508], [-8.065, 7.026, 5.58], [-4.467, 2.662, 5.794], [-10.151, 6.725, 5.796], [-7.642, 0.672, 5.874], [-9.337, 4.728, 5.83], [-6.386, 3.327, 5.669], [-1.221, 0.722, 5.96], [-3.653, 3.979, 7.0], [-6.903, 7.855, 7.01], [-6.36, 5.746, 7.156], [-9.188, 2.316, 7.304], [-4.261, 5.977, 7.326], [-7.137, 2.012, 7.245], [-5.024, 1.665, 7.42], [-2.196, 6.198, 7.683], [-1.625, 4.112, 7.621], [-4.843, 7.965, 7.674], [-4.477, 3.147, 8.888], [-7.681, 0.73, 8.933], [-7.677, 7.304, 8.915], [-6.605, 3.238, 8.996], [-6.884, 5.288, 9.134], [-1.202, 1.279, 9.107], [-8.908, 4.862, 9.195], [-4.722, 5.174, 9.267], [-2.437, 3.002, 9.269], [-9.705, 6.878, 9.362], [-2.162, 0.096, 10.507], [-6.889, 1.864, 10.559], [-4.737, 2.042, 10.587], [-2.42, 5.863, 10.77], [-7.082, 8.01, 10.808], [-1.422, 4.009, 10.836], [-8.91, 2.149, 10.91], [-6.601, 5.97, 11.083], [-4.452, 6.153, 11.085], [-9.168, 7.912, 11.157], [-1.625, 1.151, 12.318], [-8.907, 4.995, 12.418], [-6.611, 2.824, 12.406], [-2.427, 3.148, 12.485], [-10.123, 6.724, 12.558], [-4.455, 2.729, 12.55], [-4.737, 4.782, 12.681], [-3.653, 0.722, 12.722], [-3.661, 7.295, 12.745], [-6.88, 4.873, 12.841], [-9.294, 8.021, 13.97], [-9.712, 3.877, 14.063], [-0.689, 1.8, 14.059], [-6.325, 6.334, 14.279], [-7.102, 2.013, 14.274], [-4.25, 6.024, 14.322], [-2.185, 5.676, 14.337], [-4.991, 2.268, 14.527], [-4.452, 0.139, 14.529], [-7.662, 4.027, 14.652], [-10.144, 7.138, 15.76], [-4.812, 4.79, 16.054], [-2.04, 3.283, 15.922], [-3.785, 7.277, 15.925], [-1.248, 1.28, 16.052], [-6.853, 5.318, 16.134], [-3.277, 0.87, 16.125], [-7.619, 1.181, 16.141], [-8.087, 7.021, 16.232], [-4.083, 2.869, 16.226], [-7.784, 4.056, 17.386], [-3.951, 5.967, 17.599], [-10.451, 5.877, 17.246], [-5.287, 1.935, 17.472], [-1.274, 4.065, 17.692], [-7.213, 8.108, 17.705], [-5.938, 6.492, 17.953], [-0.959, 1.963, 18.038], [-7.237, 2.17, 17.848], [-3.462, 4.126, 18.581], [-10.709, 4.737, 20.181], [-11.622, 7.377, 20.209], [-14.214, 6.52, 20.035], [-16.732, 5.617, 20.221], [-12.544, 9.965, 20.079], [-15.138, 9.122, 20.256], [-17.648, 8.269, 20.226], [-13.278, 3.761, 20.153], [-18.553, 10.944, 20.36], [-9.03, 3.822, 22.004], [-9.943, 6.444, 22.013], [-12.494, 5.651, 22.006], [-14.947, 4.8, 21.993], [-10.897, 9.174, 22.044], [-13.378, 8.25, 21.973], [-15.901, 7.361, 22.029], [-14.304, 10.903, 22.004], [-16.816, 10.035, 22.032], [-10.72, 4.712, 23.922], [-11.664, 7.383, 23.922], [-14.182, 6.493, 23.922], [-16.7, 5.603, 23.922], [-12.608, 10.054, 23.922], [-15.126, 9.164, 23.922], [-17.644, 8.273, 23.922], [-13.238, 3.822, 23.922], [-18.588, 10.944, 23.922], [-8.988, 3.822, 25.839], [-9.933, 6.493, 25.839], [-12.451, 5.603, 25.839], [-14.969, 4.712, 25.839], [-10.877, 9.164, 25.839], [-13.395, 8.273, 25.839], [-15.913, 7.383, 25.839], [-14.339, 10.944, 25.839], [-16.857, 10.054, 25.839]]}, "notes_on_the_results": {"warnings": ["The ceramic's top, from which the height is taken, is at its highest O, and 0.52 Å above the bare face's. Of the atoms in its outer 1 Å, 2 of 6 O have risen by 0.12 to 0.52 Å, 1 of 4 Sc has risen by 0.14 Å and 2 of 6 O have sunk by 0.21 to 0.34 Å. The rest have kept their heights within 0.1 Å."]}, "run_times": ["search of a film's placings with PET-MAD (116 atoms): 108 s on 16 vCPUs (AMD EPYC).", "r²SCAN+rVV10 relaxation of a slab, 5 runs (36 to 116 atoms): 24 to 730 s each on 16 vCPUs (AMD EPYC, Intel Xeon).", "r²SCAN+rVV10 levels of a slab (116 atoms): 75 s on 16 vCPUs (Intel Xeon)."]}